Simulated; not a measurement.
{"formula": "SrMgFe(PO4)2", "space_group": "P-1", "property": "effective masses", "method": {"name": "r²SCAN+U without spin–orbit coupling or phonons, as the bare bands' conductivity masses, averaged over each edge's carriers at 300 K", "program": "The DFT code and BoltzTraP2 26.3.1"}, "notes": ["A carrier's mass is the harmonic mean over directions.", "The distance to the next band is the least at one k-point, among the states within 0.1 eV of the edge.", "The moments are held in their order, which a real crystal may have lost at 300 K. Another order, even of nearly the same energy, can halve or double a heavy mass.", "Values are capped at 50 mₑ. A heavier mass is only rough, and the interpolation's noise can make it far too light.", "These masses can depend strongly on the U, and with the same U two codes differed by a quarter in one of our tests. Real carriers in such a crystal may hop as small polarons, which are left out.", "The remaining notes are on the crystal's structure and ground state.", "In our tests on oxides, the gap in r²SCAN with a U missed measured ones by 0.5 eV on average, and was about as often too wide as too narrow.", "r²SCAN+U can choose the wrong magnetic order, or give one to a crystal that really has none."], "caution": "Some of these results are doubtful; see the notes after them.", "structure": {"cell": {"a": 5.528, "b": 6.667, "c": 9.347, "alpha": 109.94, "beta": 101.43, "gamma": 98.19}, "sites": [["Sr", "2i", 0.2441, 0.2013, 0.4461], ["Mg", "2i", 0.4978, 0.4084, 0.1498], ["Fe", "2i", 0.1318, 0.8448, 0.0557], ["P", "2i", 0.1123, 0.5774, 0.2671], ["P", "2i", 0.3414, 0.026, 0.8009], ["O", "2i", 0.117, 0.9493, 0.8606], ["O", "2i", 0.1251, 0.416, 0.1039], ["O", "2i", 0.1483, 0.4778, 0.7036], ["O", "2i", 0.1662, 0.8096, 0.2696], ["O", "2i", 0.2486, -0.0025, 0.63], ["O", "2i", 0.3321, 0.5469, 0.3818], ["O", "2i", 0.4577, 0.1138, 0.1825], ["O", "2i", 0.4794, 0.2683, 0.913]], "relaxed_in": "r²SCAN+U (U = 2.5 eV on Fe)", "starting_structure": "a calculated one from the Materials Project"}, "values": {"electron_mass_mₑ": "over 50", "electron_masses_by_direction_mₑ": {"at 5° from [110]": "over 50", "at 16° from [1−10]": "over 50", "normal to the ab plane": "over 50"}, "electron_density_of_states_mass_mₑ": 18, "effective_density_of_conduction_states_at_300_K_per_cm3": 2e+21, "distance_to_the_next_conduction_band_of_its_spin_eV": 0.0, "hole_mass_mₑ": "over 50", "hole_masses_by_direction_mₑ": {"at 17° from [110]": "over 50", "at 16° from c": "over 50", "at 24° from [1−10]": "over 50"}, "hole_density_of_states_mass_mₑ": 23, "effective_density_of_valence_states_at_300_K_per_cm3": 2.7e+21, "distance_to_the_next_valence_band_of_its_spin_eV": 0.31}, "ground_state": {"method": "r²SCAN+U", "program": "dft", "energy_above_hull_meV_per_atom": 8, "magnetic_order": "antiferromagnetic"}, "notes_on_the_results": {"notes": ["Electrons: 59 mₑ at 5° from [110], 81 at 16° from [1−10] and 150 normal to the ab plane, with a harmonic mean of 84. Their density-of-states mass, with all bands and valleys, is 18.2 mₑ. At the edge's own wavevector, the next band of its spin lies 0.01 eV higher. Among the states within 0.1 eV of the edge, that vertical distance falls to zero.", "Holes: 1000 mₑ at 17° from [110], 2900 at 16° from c and 4100 at 24° from [1−10], with a harmonic mean of 1900. Their density-of-states mass, with all bands and valleys, is 22.9 mₑ. At the edge's own wavevector, the next band of its spin lies 0.32 eV lower. Among the states within 0.1 eV of the edge, that vertical distance falls to about 0.31 eV.", "The magnetic cell is twice as large as the crystal's primitive cell. That folds the bands, so the next band can be the same one, brought from another wavevector."], "on_the_method": {"known_error": "We have no test on magnets or on bands as narrow as its electrons' and holes', whose masses depend strongly on the functional and the U, and whose real carriers often hop as small polarons."}}, "run_times": {"this_property": ["r²SCAN+U single point with band energies, 5 runs (52 atoms, 80 k-points, spin-polarised): from 53 s (bands at 1 k-point) to 6.5 min (bands at 320 k-points) on 16 vCPUs (AMD EPYC), summing to 17 min.", "BoltzTraP2, band interpolation and Boltzmann transport (52 atoms, 12 bands, 68 irreducible k-points): 4 s on 4 vCPUs (AMD EPYC).", "Together these used 4.5 vCPU-hours."]}}